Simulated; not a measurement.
{"formula": "Y2Mo4O15", "space_group": "P2_1/c", "property": "point defect", "of": {"defect": "interstitial Mo"}, "method": {"name": "r²SCAN supercell at one k-point, searched from several starting structures in PBEsol, corrected for its size, and set against HSE06's band edges", "program": "VASP 6.6.1, with our DFT code for the band edges and the permittivity, and pydefect 0.10.1 for the correction"}, "notes": ["Charges from +6 to 0 were calculated, in a supercell of 84 atoms whose images lie 11.0 Å apart. There, at one mean-value k-point, away from Γ, VASP relaxed 21 defect structures with PBEsol, and then, with r²SCAN, the best at each charge that the defect held. A relaxation stops, often at its first step in the second functional, once it is predicted to gain under 4 meV more in the first or 8 meV in the second, and that gain is counted. One that runs out of steps may have up to 50 meV left. The size correction (after Kumagai and Oba) uses a static permittivity of 8.0 to 9.1 by axis.", "The remaining notes are on the crystal's structure and ground state.", "In a wide-gap oxide of Ti, V, Nb, Ta, Mo or W, the gap in r²SCAN is typically 0 to 15% below the measured edge of absorption, by our tests."], "caution": "Some of these results are doubtful; see the notes after them.", "values": {"host_band_gap_eV": 4.8, "stable_charges": null, "transition_levels": [{"charges": "+6/+5", "above_valence_band_eV": 0.38, "below_conduction_band_eV": 4.42}, {"charges": "+5/+4", "above_valence_band_eV": 1.17, "below_conduction_band_eV": 3.63}, {"charges": "+4/+3", "above_valence_band_eV": 1.69, "below_conduction_band_eV": 3.11}, {"charges": "+3/+2", "above_valence_band_eV": 3.25, "below_conduction_band_eV": 1.55}, {"charges": "+2/+1", "above_valence_band_eV": null, "below_conduction_band_eV": null}], "formation_energy_with_fermi_level_at_valence_band_top_eV": {"+6": -8.3, "+5": -7.92, "+4": -6.76, "+3": -5.07, "+2": -1.82, "+1": null}, "formation_energy_with_fermi_level_in_mid_gap_eV": 2.13, "growth_for_these_energies": {"favours_the_defect": "most", "chemical_potentials_from_elements_at_0_K_eV": {"Mo": -3.33}, "in_equilibrium_with": ["solid Y₂Mo₃O₁₂ (structure by analogy)", "solid Mo₄O₁₁ from OQMD"]}, "opposite_growth": {"chemical_potentials_from_elements_at_0_K_eV": {"Mo": -5.04}, "in_equilibrium_with": ["O₂ gas at 1000 K and 1 bar", "solid Y₂Mo₃O₁₂ (structure by analogy)"], "adds_to_formation_energy_eV": 1.71}, "unpaired_electrons": {"+6": 0, "+5": 1, "+4": 2, "+3": 3, "+2": 2, "+1": 1}, "capture_of_a_carrier": {"charge_before": 4, "captures": "electron", "zero_phonon_line_eV": 3.11, "relaxation_energy_eV": 0.65, "mean_phonon_energy_meV": 82, "huang_rhys_factor": 8.0, "classical_barrier_to_nonradiative_capture_eV": 2.31, "emission_peak_if_radiative_eV": 2.46, "emission_width_at_300_K_eV": 0.57}}, "structure": {"cell": {"a": 6.818, "b": 9.605, "c": 10.587, "beta": 105.27}, "sites": [["Y", "4e", 0.2892, 0.0231, 0.7246], ["Mo", "4e", 0.1196, 0.0962, 0.1551], ["Mo", "4e", 0.4195, 0.7435, 0.9893], ["O", "2a", 0, 0, 0], ["O", "4e", 0.0523, 0.0292, 0.2914], ["O", "4e", 0.1108, 0.2227, 0.6461], ["O", "4e", 0.2557, 0.6352, 0.3843], ["O", "4e", 0.2814, 0.6529, 0.0821], ["O", "4e", 0.3767, 0.0567, 0.1812], ["O", "4e", 0.3802, 0.168, 0.9006], ["O", "4e", 0.4791, 0.1266, 0.6039]], "relaxed_in": "r²SCAN", "starting_structure": "a measured one from the Crystallography Open Database"}, "ground_state": {"method": "r²SCAN", "program": "our DFT code", "energy_above_hull_meV_per_atom": 0, "magnetic_order": "none"}, "notes_on_the_results": {"notes": ["Aligned by the mean electrostatic potential, HSE06's valence-band top lies 0.69 eV below r²SCAN's, and its conduction-band bottom 0.35 eV above r²SCAN's, whose gap is 3.76 eV with the supercell's settings. Unless it is said below, a deep level stays put while those edges move, so its depth changes by that edge's shift.", "At a charge of +4, with two unpaired electrons and 83% of the atoms' spin on one Mo, it has 6 O at 1.98 to 2.10 Å. At a charge of +3, with three unpaired electrons and 85% of the atoms' spin on one Mo, it has 6 O at 2.08 to 2.15 Å. At a charge of +5, with one unpaired electron and 77% of the atoms' spin on one Mo, it has 6 O at 1.88 to 2.05 Å. At a charge of +2, with two unpaired electrons and 87% of the atoms' spin on one Mo, it has 6 O at 2.08 to 2.18 Å. At a charge of +6, it has 6 O at 1.87 to 1.95 Å, and 4 O atoms have moved 0.6 to 0.8 Å towards it.", "From its element at 0 K, whatever else that would form, it costs 3.33 eV less.", "At a charge of +4 the defect can capture an electron from the conduction-band bottom, which frees 3.11 eV. The atoms then move, by 2.2 amu^½ Å in mass-weighted distance, and give 0.65 eV to phonons, so the emission peaks at 2.46 eV. Of that relaxation, 0.22 eV is the correction for the cell's size, mostly for the ions' polarisation beyond it. The motion and its forces are only those within the cell. By the forces that set off that motion, the phonons' mean energy is 82 meV, and so the Huang–Rhys factor is 8.0. That makes the band 0.54 eV wide at half its height in the cold, and 0.57 eV at 300 K. The two states' parabolas cross 2.3 eV up, which is the classical barrier to capture without light. Any error in HSE06's gap passes into these energies. Stiff modes rule the phonons' mean energy, so the Huang–Rhys factor is a lower bound. This isn't the light of a transition within Mo's own d or f shells, which wasn't calculated. The electron is taken from its band's edge, though by this method it first traps itself in this crystal, by 0.68 eV, which would lower the zero-phonon line by as much. In our tests in GaN, this method's emission peaks were 0.15 to 0.9 eV too low.", "Where Mo has a partly filled d or f shell, its levels are less sure, since r²SCAN misplaces such a shell. No run was made at a negative charge, since the search stops where PBEsol shows no level of the defect's own for more electrons, so such a state isn't ruled out. At a charge of +6 the correction for the cell's size is 6.9 eV. It takes the charge as a point, and hasn't been tested here at so high a charge, so what rests on that state is less sure than usual.", "The charge +1 misses being stable by 0.10 eV. But its electron is taken to move with the conduction-band bottom from r²SCAN to HSE06, which adds 0.35 eV, while those at 0 aren't, in much the same structure. So it may be stable, and its energy and levels aren't settled. Whether a charge more negative than +1 is stable isn't known, since that turns on an energy that this method can't give.", "These numbers aren't settled, and are only for information. The charges that came out stable are +6, +5, +4, +3, +2 and 0. With the Fermi level at the valence-band top, the formation energy came out at 2.37 eV at a charge of +1 and 6.36 eV at 0. Counted from the valence-band top, the runs put the level (+2/0) at 4.09 eV.", "O₂ is taken as no richer than at 1000 K and 1 bar, and all else is at 0 K. With the Fermi level less than 1.69 eV above the valence-band top its energy is below zero, so it would form until it had pushed the Fermi level back.", "The size correction reaches 6.9 eV, so the energy at a charge of +6, +5, +4 and +3 is less sure. The level (+6/+5) lies inside r²SCAN's own valence band, and would leave the gap if it moved with that edge to HSE06's. By this method, the last hole at a charge of +6 is bound hardly more deeply, if at all, than one that traps itself in the perfect crystal, which gains 0.76 eV with its self-interaction avoided. So it may belong or pass to the host, and that charge may not be stable. Its structure at a charge of +1 isn't described here, and may differ by bonds that are broken or made. Each charge's spin was chosen at a k-point that splits degenerate levels, and in PBEsol unless another came close there, so a higher one may be the true one. Only its likeliest places were calculated, so a lower one may have been missed. Only the nearest neighbours are listed, so longer bonds may be left out. In such a compound of Mo, HSE06's gap may be too wide as well as too narrow, and the levels' depths err with it. The edges' error also passes into the formation energies of charged states, and of those with a shallow or localised carrier."], "on_the_method": {"known_error": "This sort of defect wasn't checked systematically, but donors' levels deeper than 0.1 eV were 0.4 eV from measured ones on average, and anion vacancies' 0.6 eV; formation energies were 0.5 eV off for Schottky and Frenkel pairs, nearly all in halides, and a like calculation of neutral oxygen vacancies was 0.8 eV off."}}, "run_times": {"this_property": ["Our DFT code, r²SCAN single point (42 atoms, 20 k-points): 65 s on 4 vCPUs (Intel Xeon Platinum 8259CL).", "Our DFT code, HSE06 single point with band energies (42 atoms, 12 k-points, bands at 2 k-points): 2.4 min on 32 vCPUs (AMD EPYC).", "Our DFT code, r²SCAN single point with band energies (42 atoms, 36 k-points, bands at 4 k-points): 15 s on 16 vCPUs (AMD EPYC).", "Our DFT code, r²SCAN DFPT Γ-point phonons, permittivity and Born charges with their ground state (42 atoms, 20 k-points, further k-points of its own for the field's response): 2.8 min on 16 vCPUs (AMD EPYC).", "pydefect, finite-size charge corrections, 26 runs: 2 to 4 s each on 4 vCPUs, summing to 72 s.", "Its runs, timed or not, include those on the perfect crystal, and any on an element, but not those behind its hull of competing phases."]}}